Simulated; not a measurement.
{"material": "CaZrO₃/LaGa₀.₅Lu₀.₅O₃ on LaInO₃(001)", "family": "junctions of perovskite oxides", "design": {"substrate": "LaInO3", "face": "001", "first": "CaZrO3", "second": "LaGa0.5Lu0.5O3"}, "junction": "CaZrO₃/LaGa₀.₅Lu₀.₅O₃ on LaInO₃(001)", "structure": "perovskite", "substrate": "LaInO₃", "face": "(001)", "method": {"program": "dft", "version": "0.2.0 for most permittivities and relaxations of superlattices", "settings": "PAW at 520 eV. Each layer is relaxed in r²SCAN as a strained bulk crystal. Its band edges are those of a dielectric-dependent hybrid, which is PBE0 with its share of exact exchange set once to the inverse of the layer's electronic permittivity in r²SCAN. r²SCAN adds the shifts from a finer k-mesh and from spin–orbit coupling. The potentials at the atoms of an r²SCAN superlattice line up the two layers, whose middles are held while the interfaces relax, and the barriers are the mean of its two interfaces'."}, "check_against_measurements": {"summary": "The barrier for holes was compared with five measured junctions (Schafranek et al., 2011; Treske et al., 2015; Baniecki et al., 2017; Kim et al., 2019; Hoffmann et al., 2026), which are too few for a verdict. Two of the five are photoemission values that their authors think 0.3 and 0.4 eV too small, and two more junctions were left out since laboratories disagree. Its mean error was 0.58 eV in a value, more than the measured values' mean size of 0.34 eV, and 0.43 eV in a change between two junctions, which beats predicting no change (0.73 eV) only through one of the five. Two barriers calculated as 1.1 eV were measured as 0.16 and 0.30 eV, and one calculated as −0.54 eV as 0.15 eV. HSE06, which hadn't been chosen beforehand, did better on the same five, with 0.37 eV in a value and 0.16 eV in a change. The barrier for electrons did worse than predicting no change, with a mean error of 1.2 eV on six junctions, whose values were derived from valence offsets and gaps, or from tunnelling fits that their authors call underestimates (Kim et al., 2017 and 2019; Cho et al., 2021). Alloys and the gaps are unchecked.", "properties": {"barrier for holes": {"bar": "missed, with too few cases, an error in a change of 0.43 eV, against a bar of 0.35 and 0.73 for predicting no change, and an error in a value of 0.58 eV, against a bar of 0.17", "least_change_taken_as_resolved": "0.75 eV"}}, "failed": {"barrier for electrons": "an error in a change of 0.83 eV, against a bar of 0.13 and 0.27 for predicting no change"}}, "warnings": "An alloy is one small ordered cell, the interfaces are undoped, and the atoms don't vibrate. Whether a layer could be grown, or would relax its strain, separate or take another structure, is untested. Each bulk layer keeps a centre of inversion, so a ferroelectric is calculated unpolarised. The superlattice's free planes can polarise. In five junctions with a titanate, barring their moves in the plane changed the r²SCAN line-up by up to 0.05 eV. Relaxed in the DFT code's r²SCAN, eleven alloys' lattice constants lay from 0.1% below to 0.8% above the interpolated ones, so an alloy's strains can be out by that much. Two B cations in equal amounts are in rock-salt order, whose gap may be far from a random alloy's. The layers share an AO plane at one interface and a BO₂ plane at the other, and the barriers are the mean of the two. Those planes leave no charge even where the cations' valences differ, so any electron gas is left out.", "definitions": "The barrier for electrons is the second layer's conduction edge less the first's, and that for holes is the first's valence edge less the second's. Of the four methods, the last is the result, and the only one that the check against measurements speaks of. The substrate only sets the lattice in the plane. Strain is positive under tension, against a lattice that in an alloy is interpolated linearly between calculated ones.", "barriers_from_the_first_layer_into_the_second_eV": {"r²SCAN": {"electrons": 1.077, "holes": -0.737}, "HSE06": {"electrons": 1.278, "holes": -0.608}, "dielectric-dependent hybrid": {"electrons": 1.232, "holes": -0.685}, "that hybrid with spin–orbit coupling": {"electrons": 1.242, "holes": -0.779}}, "calculated_alignment": "staggered (type II)", "layers": [{"material": "CaZrO₃", "is_an_ordered_model_of_an_alloy": false, "strains_along_the_cell_vectors_in_the_plane_percent": [2.96, 2.96], "principal_strains_in_the_plane_percent": [2.96, 2.96], "strain_along_the_growth_percent": -1.64, "mean_bonds_A": {"Zr–O": 2.123}, "mean_B_O_B_angles_degrees": {"in the plane": 149.0, "across the plane": 142.3}, "electronic_permittivity_r2scan": 4.27, "share_of_exact_exchange": 0.234, "orbitals_of_the_edges_r2scan": {"valence": {"O 2p": 0.991, "Zr 4p": 0.008}, "conduction": {"O 2p": 0.025, "Zr 4d": 0.975}}, "gap_eV": {"r²SCAN": 4.298, "HSE06": 5.357, "dielectric-dependent hybrid": 5.955, "that hybrid with spin–orbit coupling": 5.945}, "structure_before_relaxing_A": {"symbols": ["O", "O", "O", "O", "O", "O", "O", "O", "O", "O", "O", "O", "Zr", "Zr", "Zr", "Zr", "Ca", "Ca", "Ca", "Ca"], "cell": [[5.839, 0.0, 0.0], [0.0, 5.839, 0.0], [0.0, 0.0, 7.880741]], "positions": [[1.313775, 1.605725, -0.197019], [4.233275, 1.313775, 0.197019], [1.605725, 4.525225, -0.197019], [4.525225, 4.233275, 0.197019], [0.29195, 0.0, 1.970185], [2.62755, 2.9195, 1.970185], [1.313775, 1.605725, 4.137389], [4.233275, 1.313775, 3.743352], [1.605725, 4.525225, 4.137389], [4.525225, 4.233275, 3.743352], [-0.29195, 0.0, 5.910556], [3.21145, 2.9195, 5.910556], [0.0, 0.0, 0.0], [2.9195, 2.9195, 0.0], [0.0, 0.0, 3.940371], [2.9195, 2.9195, 3.940371], [2.9195, 0.0, 1.970185], [0.0, 2.9195, 1.970185], [2.9195, 0.0, 5.910556], [0.0, 2.9195, 5.910556]]}, "structure_after_relaxing_A": {"symbols": ["O", "O", "O", "O", "O", "O", "O", "O", "O", "O", "O", "O", "Zr", "Zr", "Zr", "Zr", "Ca", "Ca", "Ca", "Ca"], "cell": [[5.839, 0.0, 0.0], [0.0, 5.839, 0.0], [0.0, 0.0, 7.888844]], "positions": [[1.195645, 1.726315, 7.455356], [4.115145, 1.193185, 0.433488], [1.723855, 4.645815, 7.455356], [4.643355, 4.112685, 0.433488], [0.629379, 0.23767, 1.972211], [2.290121, 3.15717, 1.972211], [1.195645, 1.726315, 4.37791], [4.115145, 1.193185, 3.510934], [1.723855, 4.645815, 4.37791], [4.643355, 4.112685, 3.510934], [5.209621, -0.23767, 5.916633], [3.548879, 2.68183, 5.916633], [0.0, 0.0, 0.0], [2.9195, 2.9195, 0.0], [-0.0, 0.0, 3.944422], [2.9195, 2.9195, 3.944422], [2.978643, -0.256697, 1.972211], [-0.059143, 2.662803, 1.972211], [2.860357, 0.256697, 5.916633], [0.059143, 3.176197, 5.916633]]}}, {"material": "LaGa₀.₅Lu₀.₅O₃", "is_an_ordered_model_of_an_alloy": true, "strains_along_the_cell_vectors_in_the_plane_percent": [2.22, 2.22], "principal_strains_in_the_plane_percent": [2.22, 2.22], "strain_along_the_growth_percent": -1.7, "mean_bonds_A": {"Ga–O": 2.029, "Lu–O": 2.201}, "warning": "The spin–orbit shift of a valence edge with Lu 4f in it is r²SCAN's, and is too large. In LaLuO₃ the DFT code gives 0.21 eV in r²SCAN, and 0.04 eV in the hybrid itself.", "mean_B_O_B_angles_degrees": {"in the plane": 150.3, "across the plane": 146.2}, "electronic_permittivity_r2scan": 4.5, "share_of_exact_exchange": 0.222, "orbitals_of_the_edges_r2scan": {"valence": {"O 2p": 0.816, "Ga 3d": 0.005, "Lu 4f": 0.145, "La 5p": 0.016, "La 5d": 0.008}, "conduction": {"O 2s": 0.022, "O 2p": 0.034, "Ga 4p": 0.018, "Lu 5d": 0.148, "La 5d": 0.302, "La 4f": 0.471}}, "gap_eV": {"r²SCAN": 4.638, "HSE06": 6.027, "dielectric-dependent hybrid": 6.502, "that hybrid with spin–orbit coupling": 6.408}, "structure_before_relaxing_A": {"symbols": ["O", "O", "O", "O", "O", "O", "O", "O", "O", "O", "O", "O", "Ga", "Lu", "Lu", "Ga", "La", "La", "La", "La"], "cell": [[5.839, 0.0, 0.0], [0.0, 5.839, 0.0], [0.0, 0.0, 7.972117]], "positions": [[1.313775, 1.605725, -0.199303], [4.233275, 1.313775, 0.199303], [1.605725, 4.525225, -0.199303], [4.525225, 4.233275, 0.199303], [0.29195, 0.0, 1.993029], [2.62755, 2.9195, 1.993029], [1.313775, 1.605725, 4.185361], [4.233275, 1.313775, 3.786756], [1.605725, 4.525225, 4.185361], [4.525225, 4.233275, 3.786756], [-0.29195, 0.0, 5.979088], [3.21145, 2.9195, 5.979088], [0.0, 0.0, 0.0], [2.9195, 2.9195, 0.0], [0.0, 0.0, 3.986059], [2.9195, 2.9195, 3.986059], [2.9195, 0.0, 1.993029], [0.0, 2.9195, 1.993029], [2.9195, 0.0, 5.979088], [0.0, 2.9195, 5.979088]]}, "structure_after_relaxing_A": {"symbols": ["O", "O", "O", "O", "O", "O", "O", "O", "O", "O", "O", "O", "Ga", "Lu", "Lu", "Ga", "La", "La", "La", "La"], "cell": [[5.839, 0.0, 0.0], [0.0, 5.839, 0.0], [0.009999, 0.0, 7.940812]], "positions": [[1.150169, 1.676534, 7.52933], [4.193032, 1.150673, 0.400504], [1.655968, 4.688327, 7.540308], [4.698831, 4.162466, 0.411482], [0.57525, 0.18296, 1.876238], [2.349249, 3.10246, 2.094168], [1.278532, 1.768827, 4.37091], [4.064669, 1.242966, 3.558924], [1.78433, 4.596034, 4.381888], [4.570468, 4.070173, 3.569902], [5.273749, -0.18296, 6.064574], [3.49975, 2.73654, 5.846644], [0.0, 0.0, -0.0], [2.9195, 2.9195, -0.0], [0.005, 0.0, 3.970406], [2.9245, 2.9195, 3.970406], [2.973655, -0.247277, 1.997036], [-0.049156, 2.672223, 1.97337], [2.875344, 0.247277, 5.943776], [0.059155, 3.166777, 5.967442]]}}], "superlattice": {"thicknesses_A": {"CaZrO₃": 21.7, "LaGa₀.₅Lu₀.₅O₃": 25.8}, "atoms_held": [1, 3, 6, 8, 11, 14, 17, 20, 23, 26, 29, 31, 34, 36, 39, 42, 45, 48, 51, 53, 56, 59, 63, 66, 70, 73, 76, 79, 82, 85, 89, 92, 95, 98, 102, 105, 108, 111, 115, 118], "structure_before_relaxing_A": {"symbols": ["O", "O", "O", "O", "O", "O", "O", "O", "O", "O", "O", "O", "O", "O", "O", "O", "O", "O", "O", "O", "O", "O", "O", "O", "O", "O", "O", "O", "O", "O", "O", "O", "O", "Zr", "Zr", "Zr", "Zr", "Zr", "Zr", "Zr", "Zr", "Zr", "Zr", "Zr", "Ca", "Ca", "Ca", "Ca", "Ca", "Ca", "Ca", "Ca", "Ca", "Ca", "Ca", "O", "O", "O", "O", "O", "O", "O", "O", "O", "O", "O", "O", "O", "O", "O", "O", "O", "O", "O", "O", "O", "O", "O", "O", "O", "O", "O", "O", "O", "O", "O", "O", "O", "O", "O", "O", "O", "O", "O", "Ga", "Ga", "Ga", "Lu", "Lu", "Lu", "Lu", "Lu", "Lu", "Lu", "Ga", "Ga", "Ga", "La", "La", "La", "La", "La", "La", "La", "La", "La", "La", "La", "La", "La"], "cell": [[5.839, 0.0, 0.0], [0.0, 5.839, 0.0], [0.032497, 0.0, 47.50196]], "positions": [[1.228142, 1.726315, 47.068472], [1.195645, 1.726315, 7.455356], [1.195645, 1.726315, 15.3442], [4.115145, 1.193185, 8.322332], [4.115145, 1.193185, 16.211176], [1.756352, 4.645815, 47.068472], [1.723855, 4.645815, 7.455356], [1.723855, 4.645815, 15.3442], [4.643355, 4.112685, 8.322332], [4.643355, 4.112685, 16.211176], [0.629379, 0.23767, 1.972211], [0.629379, 0.23767, 9.861055], [0.629379, 0.23767, 17.749899], [2.290121, 3.15717, 1.972211], [2.290121, 3.15717, 9.861055], [2.290121, 3.15717, 17.749899], [1.195645, 1.726315, 4.37791], [1.195645, 1.726315, 12.266754], [1.195645, 1.726315, 20.155598], [4.115145, 1.193185, 3.510934], [4.115145, 1.193185, 11.399778], [4.115145, 1.193185, 19.288622], [1.723855, 4.645815, 4.37791], [1.723855, 4.645815, 12.266754], [1.723855, 4.645815, 20.155598], [4.643355, 4.112685, 3.510934], [4.643355, 4.112685, 11.399778], [4.643355, 4.112685, 19.288622], [5.209621, 5.60133, 5.916633], [5.209621, 5.60133, 13.805477], [3.548879, 2.68183, 5.916633], [3.548879, 2.68183, 13.805477], [3.548879, 2.68183, 21.694321], [0.0, 0.0, -0.0], [5.839, 0.0, 7.888844], [5.839, 0.0, 15.777688], [2.9195, 2.9195, 7.888844], [2.9195, 2.9195, 15.777688], [5.839, 0.0, 3.944422], [5.839, 0.0, 11.833266], [5.839, 0.0, 19.72211], [2.9195, 2.9195, 3.944422], [2.9195, 2.9195, 11.833266], [2.9195, 2.9195, 19.72211], [2.978643, 5.582303, 1.972211], [2.978643, 5.582303, 9.861055], [2.978643, 5.582303, 17.749899], [5.779857, 2.662803, 1.972211], [5.779857, 2.662803, 9.861055], [5.779857, 2.662803, 17.749899], [2.860357, 0.256697, 5.916633], [2.860357, 0.256697, 13.805477], [0.059143, 3.176197, 5.916633], [0.059143, 3.176197, 13.805477], [0.059143, 3.176197, 21.694321], [1.14267, 1.676534, 23.268042], [1.152669, 1.676534, 31.208854], [1.162668, 1.676534, 39.149666], [4.195532, 1.150673, 24.080028], [4.205531, 1.150673, 32.02084], [4.21553, 1.150673, 39.961652], [4.193032, 1.150673, 0.400504], [1.648469, 4.688327, 23.27902], [1.658468, 4.688327, 31.219832], [1.668467, 4.688327, 39.160644], [4.701331, 4.162466, 24.091006], [4.71133, 4.162466, 32.031818], [4.721329, 4.162466, 39.97263], [4.698831, 4.162466, 0.411482], [0.57775, 0.18296, 25.555762], [0.587749, 0.18296, 33.496574], [0.597748, 0.18296, 41.437386], [2.351749, 3.10246, 25.773692], [2.361748, 3.10246, 33.714504], [2.371747, 3.10246, 41.655316], [1.281032, 1.768827, 28.050434], [1.291031, 1.768827, 35.991246], [1.30103, 1.768827, 43.932058], [4.067169, 1.242966, 27.238448], [4.077168, 1.242966, 35.17926], [4.087167, 1.242966, 43.120072], [1.78683, 4.596034, 28.061412], [1.796829, 4.596034, 36.002224], [1.806828, 4.596034, 43.943036], [4.572968, 4.070173, 27.249426], [4.582967, 4.070173, 35.190238], [4.592966, 4.070173, 43.13105], [5.26625, 5.65604, 21.803286], [5.276249, 5.65604, 29.744098], [5.286248, 5.65604, 37.68491], [5.296247, 5.65604, 45.625722], [3.50225, 2.73654, 29.526168], [3.512249, 2.73654, 37.46698], [3.522248, 2.73654, 45.407792], [5.8415, 0.0, 23.679524], [5.851499, 0.0, 31.620336], [5.861498, 0.0, 39.561148], [2.922, 2.9195, 23.679524], [2.931999, 2.9195, 31.620336], [2.941998, 2.9195, 39.561148], [2.9195, 2.9195, -0.0], [5.8465, 0.0, 27.64993], [5.856499, 0.0, 35.590742], [5.866498, 0.0, 43.531554], [2.927, 2.9195, 27.64993], [2.936999, 2.9195, 35.590742], [2.946998, 2.9195, 43.531554], [2.976155, 5.591723, 25.67656], [2.986154, 5.591723, 33.617372], [2.996153, 5.591723, 41.558184], [5.792344, 2.672223, 25.652894], [5.802343, 2.672223, 33.593706], [5.812342, 2.672223, 41.534518], [2.867845, 0.247277, 21.682488], [2.877844, 0.247277, 29.6233], [2.887843, 0.247277, 37.564112], [2.897842, 0.247277, 45.504924], [0.061655, 3.166777, 29.646966], [0.071654, 3.166777, 37.587778], [0.081653, 3.166777, 45.52859]]}, "structure_after_relaxing_A": {"symbols": ["O", "O", "O", "O", "O", "O", "O", "O", "O", "O", "O", "O", "O", "O", "O", "O", "O", "O", "O", "O", "O", "O", "O", "O", "O", "O", "O", "O", "O", "O", "O", "O", "O", "Zr", "Zr", "Zr", "Zr", "Zr", "Zr", "Zr", "Zr", "Zr", "Zr", "Zr", "Ca", "Ca", "Ca", "Ca", "Ca", "Ca", "Ca", "Ca", "Ca", "Ca", "Ca", "O", "O", "O", "O", "O", "O", "O", "O", "O", "O", "O", "O", "O", "O", "O", "O", "O", "O", "O", "O", "O", "O", "O", "O", "O", "O", "O", "O", "O", "O", "O", "O", "O", "O", "O", "O", "O", "O", "O", "Ga", "Ga", "Ga", "Lu", "Lu", "Lu", "Lu", "Lu", "Lu", "Lu", "Ga", "Ga", "Ga", "La", "La", "La", "La", "La", "La", "La", "La", "La", "La", "La", "La", "La"], "cell": [[5.839, 0.0, 0.0], [0.0, 5.839, 0.0], [0.032497, 0.0, 47.50196]], "positions": [[1.200631, 1.626315, 46.986283], [1.195645, 1.726315, 7.455356], [1.193019, 1.728926, 15.340551], [4.115145, 1.193185, 8.322332], [4.115353, 1.196392, 16.214603], [1.706917, 4.628146, 46.984229], [1.723855, 4.645815, 7.455356], [1.726897, 4.653091, 15.348019], [4.643355, 4.112685, 8.322332], [4.643962, 4.112022, 16.205232], [0.646251, 0.275152, 2.005093], [0.629379, 0.23767, 9.861055], [0.626246, 0.250223, 17.755227], [2.257756, 3.227059, 2.046487], [2.290121, 3.15717, 9.861055], [2.271809, 3.155502, 17.733904], [1.182377, 1.760291, 4.396877], [1.195645, 1.726315, 12.266754], [1.223249, 1.70089, 20.185968], [4.119432, 1.224901, 3.519697], [4.115145, 1.193185, 11.399778], [4.100148, 1.16925, 19.300444], [1.725537, 4.688769, 4.413136], [1.723855, 4.645815, 12.266754], [1.729165, 4.645221, 20.13671], [4.642119, 4.147582, 3.529321], [4.643355, 4.112685, 11.399778], [4.61686, 4.139152, 19.25775], [5.196258, 5.612522, 5.930351], [5.209621, 5.60133, 13.805477], [3.557403, 2.687814, 5.934059], [3.548879, 2.68183, 13.805477], [3.561633, 2.714151, 21.635085], [-0.022593, -0.054471, 0.06503], [5.839, 0.0, 7.888844], [5.840883, 0.00107, 15.780519], [2.9195, 2.9195, 7.888844], [2.918835, 2.917653, 15.772305], [5.84019, 0.015199, 3.973315], [5.839, 0.0, 11.833266], [5.819446, -0.005882, 19.734083], [2.913854, 2.938045, 3.956291], [2.9195, 2.9195, 11.833266], [2.918912, 2.912823, 19.704352], [2.952497, 5.585212, 2.05556], [2.978643, 5.582303, 9.861055], [2.972751, 5.572461, 17.735753], [5.824682, 2.673645, 2.063992], [5.779857, 2.662803, 9.861055], [5.780166, 2.666569, 17.734373], [2.860201, 0.273744, 5.943383], [2.860357, 0.256697, 13.805477], [0.053285, 3.187636, 5.941239], [0.059143, 3.176197, 13.805477], [0.041978, 3.193583, 21.857178], [1.145694, 1.651795, 23.281113], [1.152669, 1.676534, 31.208854], [1.161272, 1.670911, 39.1415], [4.17174, 1.108327, 24.058897], [4.205531, 1.150673, 32.02084], [4.211054, 1.136496, 39.944575], [4.050917, 0.995546, 0.378203], [1.65336, 4.683183, 23.312299], [1.658468, 4.688327, 31.219832], [1.672015, 4.679787, 39.150418], [4.696618, 4.170267, 24.082708], [4.71133, 4.162466, 32.031818], [4.723295, 4.147815, 39.95214], [4.82674, 3.973264, 0.39916], [0.568971, 0.179642, 25.563151], [0.587749, 0.18296, 33.496574], [0.598176, 0.16178, 41.401731], [2.357621, 3.092424, 25.784114], [2.361748, 3.10246, 33.714504], [2.370891, 3.080077, 41.635089], [1.287532, 1.763894, 28.056685], [1.291031, 1.768827, 35.991246], [1.31802, 1.716968, 43.88913], [4.070485, 1.241285, 27.241767], [4.077168, 1.242966, 35.17926], [4.10265, 1.229579, 43.084994], [1.792786, 4.595469, 28.062545], [1.796829, 4.596034, 36.002224], [1.792143, 4.553567, 43.899771], [4.580503, 4.062582, 27.250304], [4.582967, 4.070173, 35.190238], [4.587754, 4.04597, 43.083377], [5.290144, 5.619994, 21.730902], [5.276198, 5.65407, 29.746376], [5.286248, 5.65604, 37.68491], [5.252266, 5.60317, 45.54786], [3.506045, 2.735306, 29.529594], [3.512249, 2.73654, 37.46698], [3.542015, 2.709243, 45.393862], [5.844216, -0.002696, 23.674097], [5.851499, 0.0, 31.620336], [5.860688, -0.010857, 39.542645], [2.909412, 2.9092, 23.693882], [2.931999, 2.9195, 31.620336], [2.943088, 2.910307, 39.549927], [2.94743, 2.893124, 0.035186], [5.847744, -0.000429, 27.651822], [5.856499, 0.0, 35.590742], [5.865946, -0.038434, 43.47463], [2.933599, 2.911793, 27.6561], [2.936999, 2.9195, 35.590742], [2.961165, 2.901698, 43.507799], [2.972009, 5.579325, 25.69708], [2.986154, 5.591723, 33.617372], [2.994838, 5.575941, 41.531382], [5.795949, 2.670243, 25.63492], [5.802343, 2.672223, 33.593706], [5.818557, 2.650242, 41.502584], [2.852804, 0.224537, 21.807297], [2.878608, 0.245812, 29.627713], [2.887843, 0.247277, 37.564112], [2.888138, 0.248462, 45.454274], [0.063638, 3.165534, 29.643131], [0.071654, 3.166777, 37.587778], [0.103226, 3.115252, 45.46393]]}}, "run_times": ["r²SCAN relaxation of a strained layer in the DFT code, 4 runs (20 atoms): 61 to 155 s each on 16 vCPUs (AMD EPYC, Intel Xeon).", "r²SCAN bands and permittivity of a strained layer in the DFT code, 2 runs (20 atoms): 74 to 192 s each on 16 vCPUs (AMD EPYC, Intel Xeon).", "r²SCAN, HSE06, dielectric-dependent hybrid and spin–orbit levels of a strained layer in the DFT code, 2 runs (20 atoms): 118 to 321 s each on 16 vCPUs (AMD EPYC, Intel Xeon).", "r²SCAN relaxation of the superlattice (120 atoms): 314 s on 16 vCPUs (Intel Xeon)."]}